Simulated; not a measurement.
{"formula": "Ti3Ir4Al", "space_group": "Pmma", "property": "orbital make-up of the electronic states", "method": {"name": "r²SCAN, with Löwdin's projections of the states", "program": "our DFT code", "known_error": "In our tests on 61 crystals, our DFT code and VASP agreed within 0.05 eV on a centre and 1 point on a share nine times in ten, but another choice of orbitals often changes a share by 10 to 60% of itself, and typically moves a centre by 0.1 eV, or by 0.3 for an early metal's d and 0.7 for a metal's p."}, "notes": ["Our DFT code projects the states on free atoms' orbitals, made orthogonal by Löwdin's method, and our own script averages over energy, so counts and shares are approximate.", "A shell's centre is the mean energy of the middle 80% of its filled states, over all its element's atoms, and its marks are the means around their 10% and 90% points. Its count includes its share of the bonds, so a formally empty shell has one too.", "Energies are from the Fermi level, and states are counted down to −12 eV, or −17 for Ti 3d and Al 3p. A shell may have gaps between its marks, so its centre is a mean and needn't be a level. Weight in a distant band can pull a mark far out, and the centre too.", "Densities of states are of both spins, and are converged to about 5%, except beside narrow peaks and in dips. Those at the Fermi level are averaged over about 0.1 eV, so beside a steep edge they take in its tail.", "The rest of the states lies in shells that aren't named, such as most elements' outer s, or in no orbital, as between the atoms. Most metals' empty p shells aren't projected on, so their neighbours' counts and shares take in part of that weight.", "These states are calculated without spin–orbit coupling, which would split Ir 5d."], "structure": {"cell": {"a": 8.899, "b": 5.82, "c": 4.517}, "sites": [["Ti", "2a", 0, 0, 0], ["Ti", "2e", 0.25, 0, 0.4434], ["Ti", "2f", 0.25, 0.5, 0.4289], ["Ir", "4h", 0, 0.2488, 0.5], ["Ir", "4k", 0.25, 0.2526, 0.9273], ["Al", "2b", 0, 0.5, 0]], "relaxed_in": "r²SCAN", "starting_structure": "a calculated one from the Alexandria database"}, "values": {"filled_shells": {"Ti 3d": {"electrons_per_atom": 2.8, "centre_eV": -3.11, "lower_mark_eV": -5.6, "upper_mark_eV": -0.5}, "Ir 5d": {"electrons_per_atom": 8.0, "centre_eV": -3.67, "lower_mark_eV": -5.6, "upper_mark_eV": -1.6}, "Al 3p": {"electrons_per_atom": 2.4, "centre_eV": -4.46, "lower_mark_eV": -7.1, "upper_mark_eV": -1.2}}, "states_at_the_fermi_level_per_eV_per_atom": 0.73, "mean_states_per_eV_per_atom_in_ranges_from_the_fermi_level": {"−1.5 to 0 eV": 0.44, "−0.3 to 0 eV": 0.71, "0 to 0.3 eV": 0.82, "0 to 1.5 eV": 1.1}, "shares_at_the_fermi_level_percent": {"Ti 3d": 51, "Ir 5d": 35, "Al 3p": 3, "the rest": 11}, "states_at_the_fermi_level_per_eV_per_atom_of_its_element": {"Ti 3d": 1.01, "Ir 5d": 0.51, "Al 3p": 0.17}}, "ground_state": {"method": "r²SCAN", "program": "our DFT code", "energy_above_hull_meV_per_atom": 69, "magnetic_order": "none"}, "notes_on_the_results": {"notes": ["Within 1.5 eV of the Fermi level the density of states, per eV and atom and averaged over about 0.1 eV, is highest (1.59) at +1.45 eV. Within 1.5 eV of the Fermi level it is lowest (0.18) at −0.85 eV."]}, "run_times": {"this_property": ["Our DFT code, r²SCAN single point with density of states (16 atoms, 192 k-points, 1,320-point k-mesh for the density of states): 27 s on 16 vCPUs (AMD EPYC)."]}}